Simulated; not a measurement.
{"material": "amorphous Ba₀.₆Si₀.₄O₁.₄ on GaAs", "family": "amorphous insulators on silicon, germanium and other cubic channels", "design": {"channel": "GaAs", "host": "Ba", "guest": "Si", "share": 0.4, "nitrogen": 0}, "what": "one periodic stack of amorphous Ba₀.₆Si₀.₄O₁.₄ and GaAs(001), with two interfaces", "formula": "Ba32Ga48As40O86Si21", "method": "A stack is periodic, with two abrupt interfaces on GaAs(001), and has no native oxide, interlayer, hydrogen or fixed charge. Both of the channel's faces end in Ga. The insulator has just enough extra anions to take the electrons of the faces' cut bonds. The insulator was melted and quenched between the faces by the learned potential PET-MAD, with every mass set to 25 u, under restraints that keep the channel whole, its back bonds free of anions, the anions apart and the film unpolarised. Then r²SCAN relaxed it for up to about eight steps at one k-point, with the channel's inner planes held, and lined up the two sides by the potentials at their atoms. The insulator's edges are medians over 6 cells of the glass alone, which PET-MAD quenched and r²SCAN relaxed. They are from PBE0 with 1/ε∞ of exact exchange, in one snapshot of PET-MAD's zero-point and 300 K vibrations. The channel's edges are HSE06's at r²SCAN's lattice, with the valence edge raised as spin–orbit coupling raises r²SCAN's. The code is our DFT code, but for the channel's lattice and spin–orbit shift and the glass's ε∞, which are VASP's.", "check_against_measurements": {"summary": "This method failed its check, against internal photoemission from one group on 12 channels and photoemission from seven groups on silicon. Between channels, a change in the insulator's conduction edge over the channel's valence edge was 0.68 eV off (root mean square), where 0.5 was allowed and predicting no change gives 0.70. A change of insulator was 0.69 eV off for electrons, against 0.64, and 0.87 for holes, against 0.92. Without silica, both were about twice as far off as predicting no change. Against internal photoemission, the conduction edges of insulators other than silica lay 0.5 eV too low on silicon, on average, and 0.5 eV too high on germanium. Barriers for holes were 0.7 eV too high on average, and Al₂O₃'s and HfO₂'s on silicon 0.9 to 2.3 eV too high. Nine of the alloy channels weren't compared, SiGe among them. The channel's gap, which the barrier for electrons subtracts, is unchecked, as are the density, the permittivity and the bonds.", "properties": {}}, "caveats": ["The potential feels no long-range field, and it sets where the ions near the interface end up, and so the interface's dipole. Melting eight pairs again in r²SCAN moved their mean barriers by up to 0.7 eV, and the standard errors leave that out.", "A stack has a gap if r²SCAN gives it over 0.3 eV at its one k-point. The others are averaged in, and the mean is unsound if they are the majority.", "By our own rule, a cell is partly crystallised if its cations' strongest Bragg peak is over half a perfect crystal's. Glassy ones have 0.15 to 0.4 of it, and some lie between.", "The hybrid's gaps of these glasses can miss those of real films by about 2 eV either way. Silica's is 9.9 eV against a measured 8.9 (Afanas'ev and Stesmans, 2000)."], "this_stack": {"electron_barrier_ev": 2.262, "hole_barrier_ev": 2.785, "r2scan_gap_at_one_k_point_ev": 1.645}, "mean_of_all_stacks": {"electron_barrier_ev": 2.53, "hole_barrier_ev": 2.516, "percent_with_a_gap": 90.0}, "partly_crystallised": false, "strongest_bragg_peak_of_the_cations": 0.171, "mean_atom_of_the_channel_faces": {"bonds_to_insulator_anions": 1.938, "bonds_to_insulator_cations": 0.062, "bonds_along_the_face": 0.0, "share_with_under_four_bonds": 0.062}, "largest_force_left_ev_angstrom": 0.195, "quench_ps": 13.8, "structure_from_learned_potential": {"lattice_angstrom": [[11.336, 0.0, 0.0], [0.0, 11.336, 0.0], [0.0, 0.0, 36.42]], "sites_fractional": [["Ga", 0.9969, 0.9986, 0.3794], ["Ga", 0.2853, 0.3023, 0.3999], ["Ga", 0.9704, 0.4521, 0.3968], ["Ga", 0.2046, 0.7662, 0.3862], ["Ga", 0.5347, 0.0245, 0.3901], ["Ga", 0.7511, 0.2589, 0.3812], ["Ga", 0.5008, 0.5115, 0.3897], ["Ga", 0.7284, 0.695, 0.3899], ["As", 0.1296, 0.3748, 0.3553], ["As", 0.3782, 0.1361, 0.3577], ["As", 0.1238, 0.8868, 0.3401], ["As", 0.3619, 0.6382, 0.3549], ["As", 0.6156, 0.3824, 0.348], ["As", 0.875, 0.1308, 0.3457], ["As", 0.6319, 0.8661, 0.3547], ["As", 0.876, 0.6012, 0.3509], ["Ga", 0.0085, 0.2554, 0.3113], ["Ga", 0.2637, 0.0126, 0.3108], ["Ga", 0.9929, 0.7423, 0.3107], ["Ga", 0.2474, 0.5035, 0.3137], ["Ga", 0.4969, 0.2484, 0.3119], ["Ga", 0.749, 0.9948, 0.3115], ["Ga", 0.496, 0.7537, 0.3138], ["Ga", 0.7474, 0.4971, 0.3098], ["As", 0.125, 0.125, 0.2724], ["As", 0.375, 0.375, 0.2724], ["As", 0.125, 0.625, 0.2724], ["As", 0.375, 0.875, 0.2724], ["As", 0.625, 0.125, 0.2724], ["As", 0.875, 0.375, 0.2724], ["As", 0.625, 0.625, 0.2724], ["As", 0.875, 0.875, 0.2724], ["Ga", 0.0, 0.0, 0.2335], ["Ga", 0.25, 0.25, 0.2335], ["Ga", 0.0, 0.5, 0.2335], ["Ga", 0.25, 0.75, 0.2335], ["Ga", 0.5, 0.0, 0.2335], ["Ga", 0.75, 0.25, 0.2335], ["Ga", 0.5, 0.5, 0.2335], ["Ga", 0.75, 0.75, 0.2335], ["As", 0.125, 0.375, 0.1945], ["As", 0.375, 0.125, 0.1945], ["As", 0.125, 0.875, 0.1945], ["As", 0.375, 0.625, 0.1945], ["As", 0.625, 0.375, 0.1945], ["As", 0.875, 0.125, 0.1945], ["As", 0.625, 0.875, 0.1945], ["As", 0.875, 0.625, 0.1945], ["Ga", 0.0, 0.25, 0.1556], ["Ga", 0.25, 0.0, 0.1556], ["Ga", 0.0, 0.75, 0.1556], ["Ga", 0.25, 0.5, 0.1556], ["Ga", 0.5, 0.25, 0.1556], ["Ga", 0.75, 0.0, 0.1556], ["Ga", 0.5, 0.75, 0.1556], ["Ga", 0.75, 0.5, 0.1556], ["As", 0.125, 0.125, 0.1167], ["As", 0.375, 0.375, 0.1167], ["As", 0.125, 0.625, 0.1167], ["As", 0.375, 0.875, 0.1167], ["As", 0.625, 0.125, 0.1167], ["As", 0.875, 0.375, 0.1167], ["As", 0.625, 0.625, 0.1167], ["As", 0.875, 0.875, 0.1167], ["Ga", 0.9999, 0.9994, 0.0779], ["Ga", 0.2484, 0.256, 0.077], ["Ga", 0.001, 0.4946, 0.0761], ["Ga", 0.2519, 0.7467, 0.0795], ["Ga", 0.5074, 0.0004, 0.0781], ["Ga", 0.7525, 0.2515, 0.0744], ["Ga", 0.497, 0.5005, 0.0755], ["Ga", 0.7407, 0.7607, 0.0799], ["As", 0.1284, 0.3756, 0.0326], ["As", 0.3819, 0.1266, 0.0415], ["As", 0.1359, 0.8755, 0.0423], ["As", 0.3651, 0.6296, 0.0366], ["As", 0.6326, 0.3919, 0.0325], ["As", 0.8802, 0.117, 0.0355], ["As", 0.6332, 0.8853, 0.0365], ["As", 0.867, 0.6379, 0.0442], ["Ga", 0.0491, 0.1921, 0.0001], ["Ga", 0.2778, 0.9826, 0.0036], ["Ga", 0.9893, 0.7692, 0.0084], ["Ga", 0.2142, 0.5462, 0.9928], ["Ga", 0.4806, 0.2701, 0.0041], ["Ga", 0.786, 0.9712, 0.9922], ["Ga", 0.4889, 0.7712, 0.0024], ["Ga", 0.7273, 0.58, 0.9977], ["O", 0.4313, 0.2938, 0.9585], ["Ba", 0.289, 0.4444, 0.6804], ["O", 0.0177, 0.8395, 0.4567], ["Ba", 0.6365, 0.0425, 0.595], ["O", 0.0072, 0.4742, 0.4452], ["Ba", 0.4923, 0.1445, 0.9042], ["O", 0.161, 0.3659, 0.6303], ["Ba", 0.3203, 0.8189, 0.5636], ["O", 0.7245, 0.0255, 0.9479], ["O", 0.2359, 0.1961, 0.8276], ["O", 0.7633, 0.3969, 0.8413], ["Ba", 0.7471, 0.0421, 0.6973], ["Si", 0.5958, 0.7455, 0.5898], ["O", 0.5992, 0.401, 0.509], ["Ba", 0.2141, 0.5398, 0.4543], ["Si", 0.7559, 0.0035, 0.904], ["Ba", 0.1992, 0.3078, 0.9301], ["O", 0.815, 0.4274, 0.6565], ["O", 0.1719, 0.0884, 0.9821], ["Ba", 0.5666, 0.0918, 0.8026], ["O", 0.2495, 0.101, 0.8939], ["O", 0.0788, 0.5398, 0.7588], ["Si", 0.166, 0.7363, 0.6441], ["O", 0.8315, 0.7086, 0.4332], ["Ba", 0.9969, 0.2261, 0.4667], ["Si", 0.8165, 0.6463, 0.5597], ["O", 0.8219, 0.6448, 0.7228], ["Ba", 0.4516, 0.5324, 0.5413], ["Ba", 0.4047, 0.4202, 0.8033], ["O", 0.8572, 0.8646, 0.743], ["O", 0.8063, 0.6684, 0.5159], ["O", 0.6382, 0.9966, 0.879], ["Ba", 0.777, 0.4961, 0.4663], ["O", 0.8905, 0.5284, 0.5702], ["O", 0.608, 0.1991, 0.4761], ["Si", 0.9559, 0.7709, 0.4209], ["O", 0.1682, 0.6816, 0.6034], ["O", 0.5528, 0.5141, 0.8547], ["O", 0.3933, 0.028, 0.8406], ["O", 0.9974, 0.8592, 0.7983], ["Ba", 0.1953, 0.1239, 0.7531], ["O", 0.8142, 0.8682, 0.9014], ["Ba", 0.4695, 0.8116, 0.6715], ["O", 0.4693, 0.6907, 0.6024], ["O", 0.7657, 0.0273, 0.4656], ["O", 0.6533, 0.8152, 0.6243], ["O", 0.0236, 0.8419, 0.871], ["Si", 0.7507, 0.7577, 0.7394], ["Ba", 0.041, 0.7542, 0.5237], ["Ba", 0.8341, 0.6556, 0.6482], ["O", 0.555, 0.2852, 0.8362], ["O", 0.1045, 0.9467, 0.5549], ["Si", 0.2641, 0.0722, 0.8508], ["O", 0.0992, 0.0619, 0.6616], ["Ba", 0.502, 0.5042, 0.933], ["O", 0.4214, 0.2226, 0.6939], ["Si", 0.0964, 0.8541, 0.8313], ["O", 0.547, 0.0315, 0.6681], ["Ba", 0.1275, 0.4849, 0.5708], ["O", 0.0311, 0.4826, 0.9246], ["O", 0.0669, 0.6894, 0.4062], ["O", 0.2435, 0.9434, 0.7085], ["Si", 0.4909, 0.263, 0.7322], ["O", 0.1796, 0.744, 0.8266], ["O", 0.4891, 0.2089, 0.6237], ["O", 0.6444, 0.2067, 0.5486], ["O", 0.9672, 0.7019, 0.9212], ["Si", 0.4542, 0.1347, 0.6594], ["O", 0.7052, 0.7221, 0.7801], ["O", 0.2313, 0.4136, 0.8545], ["O", 0.9642, 0.063, 0.7636], ["O", 0.8506, 0.3427, 0.4104], ["Ba", 0.995, 0.2736, 0.6654], ["O", 0.2352, 0.8535, 0.4285], ["O", 0.3954, 0.4193, 0.4157], ["O", 0.5423, 0.0015, 0.4415], ["Ba", 0.7628, 0.3493, 0.5942], ["O", 0.1313, 0.3341, 0.724], ["Si", 0.8972, 0.9476, 0.7784], ["O", 0.9094, 0.8694, 0.3926], ["Si", 0.6288, 0.3903, 0.8578], ["O", 0.6154, 0.6025, 0.4139], ["Ba", 0.0917, 0.7459, 0.7311], ["O", 0.043, 0.2736, 0.8641], ["Ba", 0.3729, 0.227, 0.4931], ["Ba", 0.8792, 0.2042, 0.8176], ["Ba", 0.7275, 0.4275, 0.7174], ["Ba", 0.2803, 0.2161, 0.5907], ["O", 0.0342, 0.7621, 0.6605], ["Ba", 0.8681, 0.5652, 0.7999], ["Si", 0.1717, 0.0413, 0.5286], ["O", 0.8506, 0.0987, 0.8897], ["O", 0.077, 0.0371, 0.4227], ["Si", 0.907, 0.7709, 0.887], ["O", 0.1174, 0.1714, 0.5274], ["O", 0.1708, 0.9806, 0.4867], ["O", 0.8468, 0.6873, 0.8578], ["O", 0.66, 0.1443, 0.4065], ["O", 0.2447, 0.6701, 0.6755], ["O", 0.4892, 0.4065, 0.7324], ["O", 0.597, 0.6583, 0.9788], ["Ba", 0.969, 0.9496, 0.6121], ["O", 0.3105, 0.045, 0.5402], ["O", 0.2771, 0.5315, 0.9473], ["Si", 0.6705, 0.2759, 0.5108], ["O", 0.1003, 0.3394, 0.7961], ["Si", 0.6543, 0.0933, 0.4495], ["O", 0.3178, 0.3736, 0.5441], ["O", 0.624, 0.2086, 0.7339], ["O", 0.0581, 0.6321, 0.9814], ["O", 0.2269, 0.8726, 0.6383], ["O", 0.6309, 0.3486, 0.9011], ["Si", 0.1492, 0.3099, 0.8377], ["Ba", 0.0465, 0.0192, 0.9239], ["O", 0.8344, 0.5456, 0.9594], ["O", 0.0032, 0.2241, 0.9538], ["Si", 0.968, 0.5837, 0.9477], ["Si", 0.1314, 0.9307, 0.4473], ["O", 0.3278, 0.0676, 0.6504], ["O", 0.22, 0.2844, 0.4447], ["O", 0.1585, 0.9843, 0.8345], ["O", 0.4107, 0.2138, 0.7658], ["Si", 0.0555, 0.4003, 0.756], ["O", 0.8087, 0.299, 0.5032], ["O", 0.9151, 0.3687, 0.7552], ["O", 0.237, 0.6418, 0.5194], ["O", 0.8206, 0.1121, 0.6323], ["Si", 0.2181, 0.9876, 0.6672], ["Ba", 0.6797, 0.8337, 0.4856], ["Ba", 0.6499, 0.7907, 0.8426], ["O", 0.5773, 0.8274, 0.5534], ["Ba", 0.8588, 0.3267, 0.9126], ["O", 0.3826, 0.8787, 0.9815], ["O", 0.6555, 0.8146, 0.7118], ["O", 0.9118, 0.876, 0.9794], ["Ba", 0.1785, 0.6116, 0.8848], ["O", 0.7858, 0.9802, 0.8039], ["O", 0.6826, 0.6289, 0.5791], ["O", 0.8791, 0.7609, 0.5784]]}, "structure_after_r2scan": {"lattice_angstrom": [[11.336, 0.0, 0.0], [0.0, 11.336, 0.0], [0.0, 0.0, 36.42]], "sites_fractional": [["Ga", 0.9973, 0.9919, 0.3802], ["Ga", 0.2868, 0.2986, 0.3997], ["Ga", 0.968, 0.4534, 0.3967], ["Ga", 0.2029, 0.7584, 0.3853], ["Ga", 0.5335, 0.0225, 0.39], ["Ga", 0.7488, 0.2536, 0.3825], ["Ga", 0.499, 0.5091, 0.3886], ["Ga", 0.7263, 0.6917, 0.3901], ["As", 0.1295, 0.3734, 0.3556], ["As", 0.3788, 0.1345, 0.3577], ["As", 0.1238, 0.8838, 0.3399], ["As", 0.3611, 0.6362, 0.3539], ["As", 0.6157, 0.3783, 0.3482], ["As", 0.8751, 0.127, 0.347], ["As", 0.6314, 0.865, 0.3549], ["As", 0.8732, 0.5996, 0.3505], ["Ga", 0.0073, 0.2542, 0.312], ["Ga", 0.263, 0.0119, 0.3111], ["Ga", 0.9908, 0.7407, 0.3111], ["Ga", 0.2461, 0.5013, 0.3136], ["Ga", 0.4958, 0.2469, 0.3118], ["Ga", 0.7485, 0.9933, 0.3119], ["Ga", 0.4962, 0.7535, 0.3136], ["Ga", 0.7457, 0.4947, 0.3098], ["As", 0.125, 0.125, 0.2724], ["As", 0.375, 0.375, 0.2724], ["As", 0.125, 0.625, 0.2724], ["As", 0.375, 0.875, 0.2724], ["As", 0.625, 0.125, 0.2724], ["As", 0.875, 0.375, 0.2724], ["As", 0.625, 0.625, 0.2724], ["As", 0.875, 0.875, 0.2724], ["Ga", 0.0, 0.0, 0.2335], ["Ga", 0.25, 0.25, 0.2335], ["Ga", 0.0, 0.5, 0.2335], ["Ga", 0.25, 0.75, 0.2335], ["Ga", 0.5, 0.0, 0.2335], ["Ga", 0.75, 0.25, 0.2335], ["Ga", 0.5, 0.5, 0.2335], ["Ga", 0.75, 0.75, 0.2335], ["As", 0.125, 0.375, 0.1945], ["As", 0.375, 0.125, 0.1945], ["As", 0.125, 0.875, 0.1945], ["As", 0.375, 0.625, 0.1945], ["As", 0.625, 0.375, 0.1945], ["As", 0.875, 0.125, 0.1945], ["As", 0.625, 0.875, 0.1945], ["As", 0.875, 0.625, 0.1945], ["Ga", 0.0, 0.25, 0.1556], ["Ga", 0.25, 0.0, 0.1556], ["Ga", 0.0, 0.75, 0.1556], ["Ga", 0.25, 0.5, 0.1556], ["Ga", 0.5, 0.25, 0.1556], ["Ga", 0.75, 0.0, 0.1556], ["Ga", 0.5, 0.75, 0.1556], ["Ga", 0.75, 0.5, 0.1556], ["As", 0.125, 0.125, 0.1167], ["As", 0.375, 0.375, 0.1167], ["As", 0.125, 0.625, 0.1167], ["As", 0.375, 0.875, 0.1167], ["As", 0.625, 0.125, 0.1167], ["As", 0.875, 0.375, 0.1167], ["As", 0.625, 0.625, 0.1167], ["As", 0.875, 0.875, 0.1167], ["Ga", 0.9999, 0.9992, 0.0776], ["Ga", 0.2484, 0.2556, 0.0774], ["Ga", 0.0016, 0.4935, 0.0761], ["Ga", 0.2521, 0.7465, 0.0791], ["Ga", 0.5079, 0.9986, 0.0787], ["Ga", 0.7523, 0.2513, 0.0745], ["Ga", 0.4971, 0.5016, 0.075], ["Ga", 0.7421, 0.7586, 0.0798], ["As", 0.1296, 0.3749, 0.0328], ["As", 0.3813, 0.1241, 0.0427], ["As", 0.1361, 0.875, 0.0414], ["As", 0.3653, 0.6309, 0.0355], ["As", 0.6335, 0.3926, 0.0318], ["As", 0.8787, 0.1166, 0.0354], ["As", 0.6317, 0.8823, 0.0366], ["As", 0.8662, 0.6338, 0.0438], ["Ga", 0.0498, 0.1929, 0.0009], ["Ga", 0.2787, 0.9842, 0.0032], ["Ga", 0.9892, 0.7651, 0.0087], ["Ga", 0.2161, 0.5418, 0.9924], ["Ga", 0.4802, 0.2676, 0.0057], ["Ga", 0.7828, 0.967, 0.9932], ["Ga", 0.4889, 0.7715, 0.0002], ["Ga", 0.7263, 0.5833, 0.9961], ["O", 0.4294, 0.2802, 0.9599], ["Ba", 0.2622, 0.4155, 0.6858], ["O", 0.0181, 0.828, 0.4566], ["Ba", 0.6425, 0.0198, 0.5974], ["O", 0.0023, 0.4728, 0.4455], ["Ba", 0.4771, 0.0853, 0.9188], ["O", 0.1434, 0.3432, 0.6318], ["Ba", 0.3086, 0.7994, 0.5655], ["O", 0.7172, 0.016, 0.9483], ["O", 0.2473, 0.1931, 0.8341], ["O", 0.774, 0.3994, 0.8468], ["Ba", 0.7412, 0.0175, 0.702], ["Si", 0.5868, 0.7241, 0.5899], ["O", 0.6029, 0.3791, 0.5177], ["Ba", 0.2101, 0.5314, 0.4537], ["Si", 0.7526, 0.997, 0.9043], ["Ba", 0.1976, 0.3004, 0.9298], ["O", 0.7872, 0.4091, 0.6598], ["O", 0.1729, 0.0916, 0.9824], ["Ba", 0.5612, 0.0784, 0.8068], ["O", 0.2387, 0.0789, 0.8976], ["O", 0.09, 0.5033, 0.7568], ["Si", 0.1598, 0.7084, 0.6454], ["O", 0.8299, 0.701, 0.4331], ["Ba", 0.9963, 0.2158, 0.4645], ["Si", 0.8076, 0.6194, 0.5604], ["O", 0.8424, 0.6207, 0.7276], ["Ba", 0.4365, 0.5152, 0.541], ["Ba", 0.4015, 0.3989, 0.804], ["O", 0.8486, 0.8439, 0.7456], ["O", 0.7979, 0.6506, 0.5169], ["O", 0.6346, 0.9852, 0.8799], ["Ba", 0.7695, 0.483, 0.4665], ["O", 0.8705, 0.4946, 0.5693], ["O", 0.5956, 0.1792, 0.4812], ["Si", 0.9539, 0.7635, 0.4206], ["O", 0.1624, 0.6551, 0.6045], ["O", 0.5505, 0.4986, 0.8565], ["O", 0.3947, 0.0153, 0.8477], ["O", 0.0007, 0.8541, 0.7978], ["Ba", 0.1825, 0.0948, 0.7558], ["O", 0.8169, 0.8643, 0.9019], ["Ba", 0.4669, 0.7835, 0.6722], ["O", 0.4609, 0.6681, 0.6024], ["O", 0.7548, 0.0103, 0.4666], ["O", 0.6456, 0.7917, 0.6244], ["O", 0.0266, 0.8451, 0.8707], ["Si", 0.7556, 0.7266, 0.7413], ["Ba", 0.0294, 0.7336, 0.5228], ["Ba", 0.82, 0.6353, 0.6517], ["O", 0.5836, 0.2864, 0.8257], ["O", 0.0906, 0.9277, 0.5536], ["Si", 0.2643, 0.0627, 0.8544], ["O", 0.0999, 0.0432, 0.6581], ["Ba", 0.5064, 0.4822, 0.9326], ["O", 0.411, 0.1944, 0.6945], ["Si", 0.0988, 0.8511, 0.831], ["O", 0.5437, 0.004, 0.6711], ["Ba", 0.1117, 0.4608, 0.5725], ["O", 0.0316, 0.4807, 0.924], ["O", 0.0635, 0.6824, 0.4045], ["O", 0.229, 0.9216, 0.709], ["Si", 0.4783, 0.2377, 0.7329], ["O", 0.1797, 0.7389, 0.8267], ["O", 0.4885, 0.1814, 0.6254], ["O", 0.6788, 0.184, 0.5511], ["O", 0.9752, 0.703, 0.9214], ["Si", 0.4513, 0.1058, 0.6609], ["O", 0.7049, 0.6917, 0.7814], ["O", 0.2165, 0.414, 0.8514], ["O", 0.9414, 0.0515, 0.7635], ["O", 0.8499, 0.3425, 0.4093], ["Ba", 0.9706, 0.2439, 0.6629], ["O", 0.2361, 0.8401, 0.4283], ["O", 0.3942, 0.4174, 0.4144], ["O", 0.5336, 0.9939, 0.4408], ["Ba", 0.6982, 0.3585, 0.5976], ["O", 0.1048, 0.2912, 0.7238], ["Si", 0.8883, 0.9314, 0.7799], ["O", 0.9076, 0.8641, 0.3931], ["Si", 0.634, 0.3788, 0.8568], ["O", 0.6121, 0.5998, 0.4135], ["Ba", 0.0814, 0.7168, 0.7318], ["O", 0.0407, 0.2606, 0.8657], ["Ba", 0.3587, 0.2054, 0.4956], ["Ba", 0.8686, 0.1932, 0.8205], ["Ba", 0.7139, 0.4083, 0.7232], ["Ba", 0.2683, 0.192, 0.5954], ["O", 0.0272, 0.7333, 0.6615], ["Ba", 0.8826, 0.549, 0.8033], ["Si", 0.1638, 0.0226, 0.5291], ["O", 0.8455, 0.0945, 0.891], ["O", 0.0805, 0.0258, 0.4235], ["Si", 0.9129, 0.7707, 0.8871], ["O", 0.1127, 0.1535, 0.5252], ["O", 0.1768, 0.9619, 0.4872], ["O", 0.8555, 0.6851, 0.858], ["O", 0.6557, 0.1429, 0.4094], ["O", 0.2382, 0.6437, 0.677], ["O", 0.4726, 0.3817, 0.7325], ["O", 0.5954, 0.6584, 0.9765], ["Ba", 0.9656, 0.9173, 0.6141], ["O", 0.2997, 0.0268, 0.5439], ["O", 0.2809, 0.5223, 0.9474], ["Si", 0.6762, 0.2554, 0.5128], ["O", 0.0949, 0.3032, 0.7961], ["Si", 0.6456, 0.0826, 0.4516], ["O", 0.3117, 0.3506, 0.5482], ["O", 0.6129, 0.1879, 0.735], ["O", 0.0599, 0.6281, 0.9814], ["O", 0.2187, 0.8452, 0.6393], ["O", 0.623, 0.3208, 0.8982], ["Si", 0.1451, 0.2976, 0.8387], ["Ba", 0.0367, 0.0127, 0.9275], ["O", 0.8354, 0.5484, 0.9582], ["O", 0.0023, 0.2228, 0.9546], ["Si", 0.9707, 0.5829, 0.9473], ["Si", 0.1334, 0.9173, 0.4478], ["O", 0.3288, 0.034, 0.6504], ["O", 0.2209, 0.28, 0.4444], ["O", 0.1634, 0.981, 0.8322], ["O", 0.399, 0.1884, 0.7668], ["Si", 0.0465, 0.3679, 0.7568], ["O", 0.803, 0.2807, 0.4946], ["O", 0.9041, 0.3534, 0.7605], ["O", 0.2278, 0.6227, 0.5193], ["O", 0.8188, 0.0693, 0.6395], ["Si", 0.2127, 0.9632, 0.6671], ["Ba", 0.6706, 0.8174, 0.486], ["Ba", 0.6547, 0.7747, 0.8436], ["O", 0.5689, 0.807, 0.5537], ["Ba", 0.8536, 0.3231, 0.9148], ["O", 0.391, 0.8908, 0.9785], ["O", 0.6623, 0.765, 0.71], ["O", 0.9091, 0.8727, 0.9805], ["Ba", 0.184, 0.6078, 0.8852], ["O", 0.779, 0.9542, 0.8072], ["O", 0.6718, 0.6066, 0.5792], ["O", 0.8762, 0.7273, 0.5806]]}, "definitions": "The barrier for holes is the channel's valence edge less the insulator's, and that for electrons is the insulator's conduction edge less the channel's. By our own rule, the glass's valence edge passes over one filled level for every 20 anions, which in oxides usually puts it 0.2 to 0.7 eV under the highest, and with nitrogen can put it further. Its conduction edge passes over up to as many empty levels that are spread over fewer than ten atoms.", "run_times": ["r²SCAN and HSE06 on the channel's crystal in our DFT code (8 atoms): 46 s on 16 vCPUs (Intel Xeon).", "melt, quench and vibrations of the glass with PET-MAD, 6 runs (101 atoms): 2,441 to 2,555 s each on 4 vCPUs (AMD EPYC).", "r²SCAN relaxation of the glass in our DFT code, 6 runs (101 atoms): 226 to 687 s each on 16 vCPUs (AMD EPYC, Intel Xeon).", "levels of the glass in our DFT code, once with HSE06 and twice with dielectric-dependent PBE0, 6 runs (101 atoms): 217 to 261 s each on 16 vCPUs (AMD EPYC).", "melt and quench of the insulator on the channel with PET-MAD, 10 runs (227 atoms): 557 to 1,457 s each on 16 vCPUs (AMD EPYC, Intel Xeon).", "r²SCAN relaxation of the stack in our DFT code, 10 runs (227 atoms): 306 to 691 s each on 16 vCPUs (Intel Xeon)."]}